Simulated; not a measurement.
{"formula": "Tl2PaI2Cl4", "space_group": "C2/m", "property": "effective masses", "method": {"name": "r²SCAN+rVV10 without spin–orbit coupling or phonons, as the bare bands' conductivity masses, averaged over each edge's carriers at 300 K", "program": "The DFT code and BoltzTraP2 26.3.1"}, "notes": ["A carrier's mass is the harmonic mean over directions.", "The distance to the next band is the least at one k-point, among the states within 0.1 eV of the edge.", "A density-of-states mass is that of one band with both spins which would hold as many carriers.", "The moments are held in their order, which a real crystal may have lost at 300 K. Another order, even of nearly the same energy, can halve or double a heavy mass.", "Values are capped at 50 mₑ. A heavier mass is only rough, and the interpolation's noise can make it far too light.", "In reality an actinide's 5f bands are much changed by spin–orbit coupling and by correlation, which are left out, so the figures for any edge that is made of them are only a rough guide.", "Coordinates of k are in the reciprocal axes of the conventional cell.", "The remaining notes are on the crystal's structure and ground state.", "Few compounds of Pa have been made, so a missing competing phase is likelier than usual.", "A partly filled 5f shell has several states in r²SCAN, and a calculation can end in one that is up to 0.1 eV per atom above the lowest, with another gap and another ranking of the magnetic orders.", "r²SCAN puts the filled 5f levels of protactinium too high and the empty ones too low, so the real gap may be much wider than r²SCAN's, as it was by 1.5 to 2 eV in our tests of three dioxides.", "With spin–orbit coupling a gap in r²SCAN+rVV10 is usually too narrow, so it needn't be nearer the real one than the gap without.", "r²SCAN+rVV10 can choose the wrong magnetic order, or give one to a crystal that really has none."], "caution": "Some of these results are doubtful; see the notes after them.", "values": {"electron_mass_mₑ": 20, "electron_masses_by_direction_mₑ": {"at 28° from the normal to the ab plane": 11, "along b": 24, "along [10−1]": "over 50"}, "electron_density_of_states_mass_mₑ": 9.3, "effective_density_of_conduction_states_at_300_K_per_cm3": 7.1e+20, "conduction_bottom_at": "Γ", "distance_to_the_next_conduction_band_of_its_spin_eV": 0.04, "distance_to_the_conduction_bottom_of_the_other_spin_eV": 0.43, "hole_mass_mₑ": "over 50", "hole_masses_by_direction_mₑ": {"along b": "over 50", "along a": "over 50", "normal to the ab plane": "over 50"}, "hole_density_of_states_mass_mₑ": 16, "effective_density_of_valence_states_at_300_K_per_cm3": 1.6e+21, "valence_top_at": "Γ", "distance_to_the_next_valence_band_of_its_spin_eV": 1.94, "distance_to_the_valence_top_of_the_other_spin_eV": 1.96}, "structure": {"cell": {"a": 12.71, "b": 7.202, "c": 7.141, "beta": 94.74}, "sites": [["Tl", "4i", 0.3204, 0, 0.7673], ["Pa", "2a", 0, 0, 0], ["I", "4i", 0.1463, 0, 0.36], ["Cl", "8j", 0.1172, 0.2563, 0.8573]], "relaxed_in": "r²SCAN+rVV10", "starting_structure": "a calculated one from the Alexandria database"}, "ground_state": {"method": "r²SCAN+rVV10", "program": "dft", "energy_above_hull_meV_per_atom": 61, "magnetic_order": "ferromagnetic", "kind_of_order_is_decided_in_this_method": false}, "notes_on_the_results": {"notes": ["Electrons, whose edge lies at Γ: 11.0 mₑ at 28° from the normal to the ab plane, 23.7 along b and 53 along [10−1], with a harmonic mean of 19.8. Their density-of-states mass, that of one band with both spins which would hold as many carriers as all their valleys do, is 9.27 mₑ. At the edge's own wavevector, the next band of its spin lies 0.27 eV higher. Among the states within 0.1 eV of the edge, that vertical distance falls to about 0.04 eV. The other spin's edge lies about 0.43 eV higher.", "Holes, whose edge lies at Γ: 150 mₑ along b, 240 along a and 950 normal to the ab plane, with a harmonic mean of 250. Their density-of-states mass, that of one band with both spins which would hold as many carriers as all their valleys do, is 16.2 mₑ. At the edge's own wavevector, the next band of its spin lies 1.98 eV lower. Among the states within 0.1 eV of the edge, that vertical distance falls to about 1.94 eV. The other spin's edge lies about 1.96 eV lower.", "HSE06 puts the conduction bottom at zone-boundary point k = (1, 0, 0), so the electrons' masses may differ from these.", "The gap of these bands, 1.15 eV, is well under HSE06's, 3.09, so their edges may be other states than the real ones, or have other shapes.", "The remaining notes are on the crystal's structure and ground state.", "The crystal's relaxation moved far from the starting structure.", "The ground state's moments on protactinium are the spins alone, without the orbital moments that spin–orbit coupling brings. The real moments on protactinium, and their order, may be quite different, or they may vanish.", "The magnetic order is undecided, since the lowest states are too close to rank with confidence. The spins lie 7.1 Å or more apart and hardly couple, so they would be paramagnetic at all but the lowest temperatures."], "on_the_method": {"known_error": "We have no test on magnets or on bands as narrow as its electrons' and holes', whose masses depend strongly on the functional, and whose real carriers often hop as small polarons."}}, "run_times": {"this_property": ["r²SCAN+rVV10 single point with band energies, 4 runs (9 atoms, 144 k-points, spin-polarised): from 30 s (bands at 53 k-points) to 77 s (bands at 320 k-points) on 16 vCPUs (Intel Xeon), summing to 3.2 min.", "BoltzTraP2, band interpolation and Boltzmann transport (9 atoms, 8 bands, 199 irreducible k-points): 4 s on 4 vCPUs (AMD EPYC).", "Together these used 52 vCPU-minutes."]}}